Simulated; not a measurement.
{"material": "amorphous SiO₂/largely crystalline HfO₂ with an oxide layer of 50% Sc and 50% Te", "family": "dipole layers between amorphous silica and largely crystalline hafnia", "design": {"dopant": "Sc", "codopant": "Te", "share": 50}, "added_cations_1e14_per_cm2": {"Sc": 3.63, "Te": 3.63}, "method": "Learned potentials made this structure. NEP89 quenched the two films, and PET-MAD relaxed them, and then, with every mass set to 25 u, melted the middle of the stack at 5000 K, held it at 3200 K for 4.5 ps, cooled it to 1400 K in 9 ps and then to 100 K, and relaxed it. r²SCAN at 500 eV (PAW, Γ point, dipole correction) then relaxed it for up to 12 steps, towards 0.12 eV/Å. Atoms tagged 0 stayed where the potentials put them, and those tagged 2 moved as one body. The undoped stacks' and crystalline oxides' values were calculated beforehand in the DFT code, with the same PAW files. A threshold shift is the vacuum step of a blank, which is the same stack with a layer of HfO₂, less this stack's.", "check_against_measurements": "This method missed its check: for six elements, differences between mean shifts were 0.32 V off, where 0.25 was allowed and predicting no change gives 0.44. That supports a large change's direction, and not its size. The other quantities are unchecked. Measured with Sc alone, in other stacks: −0.05 V for a whole film of its oxide, with fixed charge taken out (Adachi et al., ECS Transactions 11(4), 157, 2007). No measured shift was compared for Te.", "limits": "There is no silicon channel, gate metal or fixed charge, and the layer was put at the interface by hand. The potentials have no explicit long-range electrostatics. PET-MAD's energies favour large dipoles more than r²SCAN's do, so it probably exaggerates differences between layers. The slab's free faces can set its gap. The melt's height is fixed by an assumed volume for each oxide, which the added thickness mostly repeats.", "note": "This is one small glass. Its step scatters from glass to glass by 0.6 to 1.2 V, depending on the layer, so only the mean of many is a prediction. A state's shares are as the DFT code divides it among the atoms, and another division would give other shares.", "zero_of_the_shifts": "The blank only adds HfO₂ to HfO₂, which should shift nothing, yet its vacuum step lies 0.26 ± 0.05 V from that of the stack with no layer, for an unknown cause. So the zero of these shifts is unsure by about that much, and those from the blank were mostly more negative than the measured ones.", "threshold_shift_of_all_cells_V": {"mean": -0.511, "standard_error": 0.065, "cells": 126, "mean_from_the_stack_with_no_layer": -0.248}, "r2SCAN": {"vacuum_step_hafnia_less_silica_eV": -1.794, "slab_gap_eV": 3.812, "highest_filled_state_shares": {"O": 0.72, "Si": 0.02, "Hf": 0.02, "Sc": 0.01, "Te": 0.23}, "lowest_empty_state_shares": {"O": 0.41, "Si": 0.0, "Hf": 0.47, "Sc": 0.01, "Te": 0.11}, "threshold_shift_V": 0.372, "largest_force_left_eV_per_angstrom": 0.083, "dopants": {"Sc": {"effective_coordination_number": 4.56, "oxygen_bond_angstrom": 2.036, "share_of_its_oxygens_on_Si": 0.42, "share_of_its_oxygens_on_Hf": 0.63}, "Te": {"effective_coordination_number": 3.56, "oxygen_bond_angstrom": 1.949, "share_of_its_oxygens_on_Si": 0.2, "share_of_its_oxygens_on_Hf": 0.73}}, "Si_O_Si_bridges": 42, "oxygens_on_one_Si": 12, "O_O_bonds": 0}, "structure_from_the_learned_potentials": {"cell_angstrom": [10.5, 10.5, 29.0], "elements": "O O Si O O O O O O Si Si O Si Si Si O O O Si O O O Si O O O Si Si O O Si O O O Si O Si O O Si O O O O O Si O Si O Si Si O O Si Si Si O O O O O Si O O O O Si Si O O O O Hf Hf O Hf O O Hf O Hf O O Hf Hf O Hf O Hf O O O O O O Hf O O O O O Hf O Hf O O Hf Hf O O Hf O O O O O O O O O Hf O O O O Hf O O Hf Hf Hf O O Hf O Hf Hf O O O O O Hf O Sc O O O Te O Te O Sc O O Sc O O O O Sc Te O Te O O", "tags": "1000010001111101010001000001111010010001110111011001110010010001001010101112121211112221212222111111221111212121222121221211221211112222222211221111111111111111111111", "positions_angstrom": [[5.498, 4.284, 10.045], [2.27, 1.735, 8.213], [4.449, 5.534, 6.016], [8.019, 7.15, 5.023], [8.524, 3.012, 6.248], [0.138, 4.012, 10.662], [5.318, 6.712, 5.275], [0.569, 9.319, 8.463], [6.514, 10.289, 7.513], [2.807, 0.733, 9.372], [1.248, 6.853, 12.26], [5.569, 8.869, 9.32], [8.806, 2.405, 12.681], [0.131, 1.363, 14.76], [6.81, 8.898, 8.331], [8.726, 2.37, 11.022], [5.598, 1.404, 5.65], [8.322, 9.032, 8.959], [6.651, 0.181, 5.915], [6.735, 7.722, 7.221], [9.37, 0.597, 7.667], [1.736, 0.508, 10.631], [8.494, 4.187, 7.36], [1.124, 5.967, 8.139], [9.398, 8.479, 6.714], [2.342, 7.92, 6.992], [1.857, 1.486, 6.626], [9.199, 3.659, 10.073], [3.924, 1.355, 10.411], [2.195, 2.786, 11.904], [7.008, 1.092, 14.847], [7.057, 4.287, 8.061], [10.279, 4.908, 15.786], [2.818, 5.676, 5.922], [5.484, 4.293, 8.405], [9.216, 3.882, 13.141], [4.62, 2.615, 6.148], [8.17, 0.663, 5.478], [8.886, 5.684, 6.944], [4.895, 7.664, 10.142], [0.166, 10.382, 15.355], [6.178, 6.666, 10.207], [1.88, 10.378, 6.394], [3.538, 7.039, 9.444], [7.464, 1.823, 13.446], [2.117, 6.228, 9.497], [4.791, 5.529, 7.611], [1.602, 4.12, 11.245], [4.572, 8.267, 11.582], [1.972, 9.331, 7.627], [1.638, 6.504, 6.672], [8.098, 4.814, 10.461], [7.72, 4.94, 15.142], [6.564, 5.248, 10.891], [9.27, 1.555, 6.344], [6.573, 7.714, 5.601], [1.233, 7.003, 10.629], [0.367, 1.914, 6.067], [4.869, 4.063, 5.416], [7.251, 2.1, 16.141], [4.868, 2.918, 7.75], [9.285, 6.987, 6.062], [3.149, 9.836, 8.619], [6.371, 5.434, 12.503], [9.59, 3.572, 8.388], [6.321, 9.27, 5.129], [2.784, 1.299, 11.633], [9.541, 9.507, 7.97], [1.569, 5.214, 12.461], [3.066, 2.214, 5.828], [2.515, 4.741, 10.058], [0.346, 6.641, 5.67], [4.783, 4.613, 19.771], [8.494, 4.599, 19.802], [1.411, 5.827, 18.131], [3.135, 0.747, 22.44], [4.518, 5.765, 18.26], [8.384, 9.839, 21.961], [3.049, 7.055, 18.487], [6.633, 7.434, 23.974], [1.364, 3.603, 16.105], [4.233, 3.164, 13.751], [8.046, 3.122, 18.449], [1.615, 9.736, 19.824], [10.134, 5.995, 22.451], [3.13, 4.621, 23.924], [8.388, 3.33, 23.547], [6.59, 0.588, 20.331], [4.886, 8.582, 23.545], [9.237, 8.049, 19.169], [1.386, 7.111, 22.158], [4.883, 1.866, 22.154], [4.885, 7.113, 22.156], [3.132, 9.871, 23.908], [4.945, 5.356, 15.194], [4.982, 9.782, 19.883], [8.146, 7.418, 14.067], [10.182, 0.268, 20.223], [3.342, 8.535, 19.868], [3.184, 2.494, 16.647], [10.133, 7.433, 23.974], [3.135, 5.994, 22.451], [3.204, 0.553, 20.308], [1.327, 4.528, 19.792], [1.254, 8.352, 18.436], [10.159, 3.06, 20.147], [6.634, 5.997, 22.448], [3.465, 1.893, 18.532], [10.138, 2.18, 23.967], [9.983, 2.408, 15.888], [8.385, 8.585, 23.546], [6.679, 5.342, 20.259], [8.39, 4.589, 21.968], [1.389, 1.865, 22.149], [1.38, 9.837, 21.96], [5.161, 8.191, 14.471], [6.637, 9.877, 23.917], [1.523, 0.809, 18.499], [4.89, 9.838, 21.962], [10.139, 4.623, 23.925], [8.138, 9.528, 19.794], [3.134, 2.177, 23.974], [8.187, 0.213, 18.252], [3.876, 8.187, 17.0], [4.88, 4.587, 21.968], [4.884, 3.33, 23.549], [10.162, 5.691, 20.323], [6.635, 4.624, 23.919], [6.499, 6.362, 14.416], [8.586, 3.867, 16.514], [10.184, 7.077, 17.81], [3.0, 3.348, 19.842], [8.383, 7.114, 22.157], [10.136, 0.746, 22.441], [6.634, 2.183, 23.97], [1.385, 8.581, 23.545], [6.634, 0.748, 22.442], [3.137, 7.431, 23.977], [10.134, 9.875, 23.916], [8.386, 1.865, 22.154], [7.832, 10.135, 15.047], [5.266, 2.918, 18.813], [1.387, 3.33, 23.547], [1.385, 4.586, 21.966], [6.719, 1.555, 18.2], [2.989, 5.841, 20.32], [6.427, 8.543, 19.497], [0.947, 3.297, 18.075], [3.753, 4.976, 13.818], [2.316, 7.745, 13.054], [10.236, 1.696, 18.727], [9.776, 7.959, 16.06], [3.807, 8.968, 13.121], [8.909, 5.415, 17.956], [3.207, 0.502, 12.982], [9.464, 5.588, 14.031], [4.87, 0.417, 18.189], [5.434, 0.681, 14.862], [1.592, 2.094, 14.702], [9.955, 1.376, 13.28], [3.696, 1.666, 14.783], [9.368, 8.975, 14.498], [6.604, 7.158, 16.392], [5.576, 8.692, 16.331], [10.331, 7.027, 12.952], [2.372, 4.949, 15.099]]}, "structure_after_r2SCAN": {"cell_angstrom": [10.5, 10.5, 29.0], "elements": "O O Si O O O O O O Si Si O Si Si Si O O O Si O O O Si O O O Si Si O O Si O O O Si O Si O O Si O O O O O Si O Si O Si Si O O Si Si Si O O O O O Si O O O O Si Si O O O O Hf Hf O Hf O O Hf O Hf O O Hf Hf O Hf O Hf O O O O O O Hf O O O O O Hf O Hf O O Hf Hf O O Hf O O O O O O O O O Hf O O O O Hf O O Hf Hf Hf O O Hf O Hf Hf O O O O O Hf O Sc O O O Te O Te O Sc O O Sc O O O O Sc Te O Te O O", "tags": "1000010001111101010001000001111010010001110111011001110010010001001010101112121211112221212222111111221111212121222121221211221211112222222211221111111111111111111111", "positions_angstrom": [[5.48, 4.214, 10.03], [2.27, 1.735, 8.213], [4.449, 5.534, 6.016], [8.019, 7.15, 5.023], [8.524, 3.012, 6.248], [0.131, 3.723, 10.656], [5.318, 6.712, 5.275], [0.569, 9.319, 8.463], [6.514, 10.289, 7.513], [2.807, 0.73, 9.356], [1.283, 6.769, 12.266], [5.57, 8.821, 9.318], [8.694, 2.186, 12.504], [0.079, 1.102, 14.49], [6.81, 8.898, 8.331], [8.592, 2.228, 10.854], [5.598, 1.404, 5.65], [8.321, 9.038, 8.96], [6.651, 0.181, 5.915], [6.735, 7.722, 7.221], [9.37, 0.597, 7.667], [1.702, 0.548, 10.587], [8.494, 4.187, 7.36], [1.124, 5.967, 8.139], [9.398, 8.479, 6.714], [2.342, 7.92, 6.992], [1.857, 1.486, 6.626], [9.169, 3.549, 10.036], [3.942, 1.293, 10.401], [2.304, 2.764, 11.914], [6.911, 0.803, 14.614], [7.057, 4.287, 8.061], [10.193, 4.68, 15.574], [2.818, 5.676, 5.922], [5.484, 4.293, 8.405], [9.102, 3.648, 13.021], [4.62, 2.615, 6.148], [8.17, 0.663, 5.478], [8.886, 5.684, 6.944], [4.933, 7.59, 10.132], [0.154, 10.104, 15.03], [6.215, 6.582, 10.147], [1.88, 10.378, 6.394], [3.545, 6.991, 9.47], [7.356, 1.559, 13.228], [2.11, 6.204, 9.502], [4.791, 5.529, 7.611], [1.571, 4.017, 11.208], [4.687, 8.148, 11.604], [1.972, 9.331, 7.627], [1.638, 6.504, 6.672], [8.12, 4.744, 10.47], [7.646, 4.751, 14.967], [6.566, 5.16, 10.848], [9.27, 1.555, 6.344], [6.573, 7.714, 5.601], [1.228, 6.975, 10.64], [0.367, 1.914, 6.067], [4.869, 4.063, 5.416], [7.13, 1.842, 15.89], [4.868, 2.918, 7.75], [9.285, 6.987, 6.062], [3.149, 9.836, 8.619], [6.285, 5.276, 12.435], [9.59, 3.572, 8.388], [6.321, 9.27, 5.129], [2.794, 1.239, 11.605], [9.541, 9.507, 7.97], [1.415, 5.112, 12.404], [3.066, 2.214, 5.828], [2.462, 4.7, 10.041], [0.346, 6.641, 5.67], [4.649, 4.284, 19.483], [8.352, 4.28, 19.513], [1.302, 5.493, 17.817], [2.993, 0.361, 22.148], [4.354, 5.388, 17.948], [8.242, 9.453, 21.669], [2.937, 6.728, 18.22], [6.491, 7.048, 23.683], [1.26, 3.347, 15.872], [4.383, 2.904, 13.763], [7.926, 2.791, 18.194], [1.457, 9.385, 19.524], [9.992, 5.609, 22.159], [2.988, 4.235, 23.633], [8.246, 2.944, 23.256], [6.44, 0.201, 20.051], [4.744, 8.196, 23.254], [9.138, 7.737, 18.799], [1.244, 6.725, 21.867], [4.741, 1.479, 21.863], [4.743, 6.727, 21.865], [2.99, 9.485, 23.616], [4.791, 5.282, 14.988], [4.832, 9.405, 19.583], [8.062, 7.191, 13.745], [10.031, -0.098, 19.928], [3.171, 8.181, 19.647], [3.032, 2.223, 16.483], [9.991, 7.047, 23.682], [2.993, 5.608, 22.16], [3.066, 0.19, 20.021], [1.182, 4.209, 19.507], [1.156, 8.028, 18.09], [10.036, 2.693, 19.899], [6.492, 5.611, 22.156], [3.351, 1.558, 18.327], [9.996, 1.794, 23.676], [9.893, 2.138, 15.607], [8.243, 8.199, 23.254], [6.536, 5.017, 19.978], [8.248, 4.203, 21.676], [1.247, 1.479, 21.857], [1.238, 9.45, 21.669], [5.204, 8.034, 14.464], [6.495, 9.491, 23.626], [1.386, 0.519, 18.255], [4.748, 9.452, 21.67], [9.997, 4.237, 23.634], [8.011, 9.172, 19.483], [2.992, 1.791, 23.683], [8.002, -0.147, 17.954], [3.968, 7.971, 16.956], [4.738, 4.201, 21.677], [4.742, 2.944, 23.258], [10.03, 5.348, 20.047], [6.493, 4.238, 23.628], [6.433, 6.207, 14.316], [8.479, 3.578, 16.256], [10.082, 6.758, 17.426], [2.853, 3.027, 19.58], [8.241, 6.728, 21.865], [9.994, 0.36, 22.15], [6.492, 1.797, 23.679], [1.243, 8.194, 23.254], [6.492, 0.362, 22.151], [2.995, 7.045, 23.685], [9.992, 9.489, 23.624], [8.244, 1.478, 21.863], [7.767, 9.896, 14.837], [5.146, 2.582, 18.581], [1.245, 2.943, 23.255], [1.243, 4.199, 21.674], [6.59, 1.235, 17.924], [2.853, 5.512, 20.024], [6.289, 8.197, 19.134], [0.727, 3.0, 17.814], [3.747, 4.65, 13.616], [2.444, 7.547, 13.042], [10.108, 1.381, 18.456], [9.693, 7.696, 15.703], [3.89, 8.852, 13.124], [8.79, 5.104, 17.696], [3.172, 0.342, 12.892], [9.39, 5.397, 13.843], [4.739, 0.102, 17.923], [5.342, 0.352, 14.662], [1.531, 1.852, 14.467], [9.876, 1.16, 13.028], [3.646, 1.421, 14.681], [9.286, 8.745, 14.15], [6.678, 6.91, 16.291], [5.679, 8.462, 16.311], [10.396, 6.99, 13.018], [2.337, 4.605, 14.852]]}, "run_times": ["melt and quench of 2 cells with the learned potential PET-MAD, 64 runs (166 atoms): 2,055 to 4,814 s each on 4 vCPUs (AMD EPYC, Intel Xeon).", "r²SCAN relaxation, 128 runs (166 atoms): 116 to 928 s each on 16 vCPUs (AMD EPYC, Intel Xeon).", "HSE06 single point, 4 runs (166 atoms): 445 to 542 s each on 16 vCPUs (AMD EPYC)."]}